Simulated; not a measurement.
{"formula": "Ti5NbSb2", "space_group": "P-4m2", "property": "Bader charges", "method": {"name": "r²SCAN, with Bader's analysis of the density", "program": "our DFT code", "known_error": "In our tests on over 100 crystals, our DFT code's and VASP's mean charges of an element differed by 0.01 e in the median, and by about 0.3 e at most, in perchlorates, where our DFT code's match a calculation with all the electrons."}, "notes": ["Sites are numbered by element in the order of the structure's list, and are given only where an element's atoms differ by 0.05 e or more.", "A Bader charge is not an oxidation state: in a salt it's usually smaller, and in an alloy it also counts how the atoms share the space.", "Our own script averages the atoms' charges, and gives any maximum of the density on a bond between two like atoms of a non-metal or metalloid to those atoms.", "Electrons between the atoms, as in an electride, count as an atom's unless the density has a maximum there.", "The values leave out spin–orbit coupling.", "The remaining notes are on the crystal's structure and ground state.", "r²SCAN can give a metal moments that are too large, or that the real one lacks, and can choose the wrong order."], "values": {"mean_charges_e": {"Ti": 0.73, "Nb": -0.32, "Sb": -1.67}, "charges_of_unlike_sites_e": {"Ti1": 0.92, "Ti2": 0.68}, "mean_basin_volumes_Å3": {"Ti": 13.5, "Nb": 20.7, "Sb": 27.8}}, "structure": {"cell": {"a": 5.242, "c": 5.225}, "sites": [["Ti", "1a", 0, 0, 0], ["Ti", "4k", 0.2476, 0.5, 0.2591], ["Nb", "1d", 0, 0, 0.5], ["Sb", "2g", 0, 0.5, 0.7568]], "relaxed_in": "r²SCAN", "starting_structure": "a calculated one from the Open Quantum Materials Database"}, "ground_state": {"method": "r²SCAN", "program": "our DFT code", "energy_above_hull_meV_per_atom": 0, "magnetic_order": "ferromagnetic"}, "run_times": {"this_property": ["Our DFT code, r²SCAN single point with Bader charges (8 atoms, 600 k-points, spin-polarised): 2.0 min on 4 vCPUs (AMD EPYC)."]}}